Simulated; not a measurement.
{"material": "Ni(001) on TaN-ended TaN(0001) (ε-TaN structure)", "family": "metal films on conducting carbides and nitrides", "design": {"metal": "Ni(001)", "substrate": "epsilon-TaN(0001):TaN"}, "interface": "Ni(001) on TaN-ended TaN(0001) (ε-TaN structure)", "metal_structure": "fcc", "model": "A clean film on a clean face, at 0 K. It is strained to a common cell with at least six of its atoms to a layer, and never to a smaller one or a multiple of that, even where the two lattices match, so it usually meets the face at many different sites. The work of adhesion is the work to part them, or twice the metal's surface energy if that is less. The contact angle follows from it by the Young–Dupré equation.", "method": "r²SCAN+rVV10 with PAW at 450 eV, in the DFT code. The learned potential PET-MAD searched for the face's reconstruction and the film's placing, and DFT relaxed the lowest that it found, with the ceramic's lower half held and the film's outer layers rigid. There is no dipole correction. Each material's crystal and surface energy, and an insulator's band edges, were calculated once beforehand, and aren't among this design's timed runs.", "check_against_measurements": {"summary": "The work of adhesion was compared with published wetting, mostly read at second hand (Samsonov 1980, Xiao 1996, Nicholas 1998, Frage 2002, and others). Nearly all is of liquid drops, whose works were divided by 0.78, the median ratio of the liquids' measured tensions to the calculated surface energies. Only six pairs on these crystals were scored, too few for a verdict. Changes between Ag, Cu, Co and Ni on TiN were 0.89 J/m² off, against 1.68 for predicting none. The one change of substrate was 2.7 J/m² off, against a single doubtful angle for Co on ZrN, so the least change is supported only for a change of metal. On TiN and TiC, Ag, Cu, Co and Sn came out 0.5 to 1.2 J/m² too high. Pairs that reacted in the laboratory or were disputed were left out, though some are allowed here, such as Co on TiC. The angle was not scored, and the height is unchecked. Those six are all on the rock salt structure. Two that were found later, Cu on Mo₂C and Ag on Ti₂SnC, were missed by 0.1 and 0.2 J/m². The second was calculated to wet fully, so its value is just twice silver's surface energy. The other structures are unchecked, as are films of Sb, Bi and compounds.", "properties": {"work of adhesion": {"bar": "missed, with an error in a change of 1.30 J/m² where at most 0.45 was allowed, on 4 independent changes where 8 were needed", "least_change_taken_as_resolved": "1.5 J/m²"}}}, "warnings": ["This face's ending names its highest atoms, or an ionic crystal's highest cation, which needn't make up its whole outer plane.", "The pair was screened for reactions by a potential with no spin, which can miss this metal's."], "caution": "Some of these results are doubtful; see the notes after them.", "work_of_adhesion_J_per_m2": 3.11, "work_to_part_J_per_m2": 3.11, "work_to_part_before_sides_relax_J_per_m2": 3.76, "work_to_part_by_PET_MAD_J_per_m2": 2.66, "given_back_as_sides_relax_J_per_m2": {"film": 0.36, "ceramic": 0.29}, "contact_angle_degrees": 86, "metal_surface_energy_J_per_m2": 2.91, "ceramic_surface_energy_mean_of_both_faces_J_per_m2": 3.96, "first_layer_above_highest_ceramic_atom_angstrom": 1.87, "first_layer_to_nearest_ceramic_atom": {"Ni–Ta": {"least_angstrom": 2.35, "mean_angstrom": 2.75, "film_atoms": 15, "film_atoms_near_the_least": 6, "near_means_within_angstrom": 0.35}, "Ni–N": {"least_angstrom": 1.92, "mean_angstrom": 2.12, "film_atoms": 15, "film_atoms_near_the_least": 12, "near_means_within_angstrom": 0.35}}, "in_the_top_angstrom_of_a_cell_of_the_bare_face": "1 Ta and 3 N", "area_angstrom2": 93.3, "film_principal_strains": [0.0371, -0.002], "angle_as_laid_between_film_shortest_in_plane_bond_and_face_shortest_repeat_degrees": 13.9, "k_mesh": [3, 3, 1], "crystals": ["TaN is indexed in P-62m, with a = 5.189 Å, c = 2.904 Å, as DFT relaxed it. It started from the Crystallography Open Database's entry 2106407, which PET-MAD relaxed first."], "structure_relaxed_by_PET_MAD": {"cell_angstrom": [[10.378, 0.0, 0.0], [5.189, 8.988, 0.0], [0.0, 0.0, 25.23]], "elements": ["Ta", "Ta", "Ta", "Ta", "N", "N", "N", "N", "N", "N", "N", "N", "N", "N", "N", "N", "Ta", "Ta", "Ta", "Ta", "Ta", "Ta", "Ta", "Ta", "Ta", "Ta", "Ta", "Ta", "N", "N", "N", "N", "N", "N", "N", "N", "N", "N", "N", "N", "Ta", "Ta", "Ta", "Ta", "Ta", "Ta", "Ta", "Ta", "Ta", "Ta", "Ta", "Ta", "N", "N", "N", "N", "N", "N", "N", "N", "N", "N", "N", "N", "Ta", "Ta", "Ta", "Ta", "Ta", "Ta", "Ta", "Ta", "Ni", "Ni", "Ni", "Ni", "Ni", "Ni", "Ni", "Ni", "Ni", "Ni", "Ni", "Ni", "Ni", "Ni", "Ni", "Ni", "Ni", "Ni", "Ni", "Ni", "Ni", "Ni", "Ni", "Ni", "Ni", "Ni", "Ni", "Ni", "Ni", "Ni", "Ni", "Ni", "Ni", "Ni", "Ni", "Ni", "Ni", "Ni", "Ni", "Ni", "Ni", "Ni", "Ni", "Ni", "Ni", "Ni", "Ni", "Ni", "Ni", "Ni", "Ni", "Ni", "Ni", "Ni", "Ni", "Ni", "Ni", "Ni", "Ni", "Ni"], "positions_angstrom": [[10.215, -0.006, 12.684], [12.985, 4.615, 12.696], [5.309, -0.005, 12.682], [7.798, 4.366, 12.694], [1.805, -0.004, 12.629], [4.581, 4.388, 12.629], [7.35, -0.002, 12.646], [9.772, 4.592, 12.63], [6.82, 6.078, 12.645], [4.144, 1.617, 12.634], [11.933, 6.334, 12.676], [9.417, 1.827, 12.64], [14.602, 7.149, 12.641], [12.009, 2.902, 12.644], [9.329, 7.363, 12.638], [6.745, 2.648, 12.678], [5.205, 5.916, 11.331], [2.546, 1.492, 11.352], [10.362, 6.062, 11.328], [7.814, 1.505, 11.312], [7.734, 7.49, 11.352], [5.173, 2.92, 11.327], [13.001, 7.479, 11.312], [10.392, 3.067, 11.331], [-0.028, -0.001, 9.761], [2.596, 4.514, 9.767], [5.213, -0.001, 9.77], [7.786, 4.473, 9.769], [1.979, 0.0, 9.83], [4.614, 4.464, 9.809], [7.245, 0.001, 9.798], [9.804, 4.524, 9.81], [6.785, 6.22, 9.82], [4.16, 1.717, 9.815], [11.951, 6.26, 9.801], [9.384, 1.777, 9.805], [4.194, 7.21, 9.806], [1.595, 2.765, 9.822], [9.346, 7.268, 9.817], [6.76, 2.726, 9.802], [5.189, 5.992, 8.369], [2.594, 1.498, 8.369], [10.378, 5.992, 8.369], [7.784, 1.498, 8.369], [7.784, 7.49, 8.369], [5.189, 2.996, 8.369], [12.972, 7.49, 8.369], [10.378, 2.996, 8.369], [10.378, 0.001, 6.877], [12.972, 4.494, 6.877], [5.189, 0.001, 6.877], [7.783, 4.494, 6.877], [2.028, 0.001, 6.921], [4.623, 4.495, 6.921], [7.217, 0.001, 6.921], [9.812, 4.495, 6.921], [6.769, 6.251, 6.923], [4.174, 1.757, 6.923], [11.958, 6.251, 6.923], [9.364, 1.757, 6.923], [14.552, 7.231, 6.92], [11.958, 2.737, 6.92], [9.363, 7.231, 6.92], [6.768, 2.737, 6.92], [5.19, 5.993, 5.5], [2.595, 1.499, 5.5], [10.378, 5.993, 5.5], [7.784, 1.499, 5.5], [7.781, 7.49, 5.5], [5.187, 2.997, 5.5], [12.97, 7.49, 5.5], [10.376, 2.997, 5.5], [22.058, 6.975, 14.47], [14.954, 7.17, 14.503], [23.52, 8.985, 14.438], [18.943, 7.168, 14.381], [17.152, 8.977, 14.509], [14.963, 10.794, 14.504], [20.458, 8.976, 14.943], [18.949, 10.788, 14.377], [16.92, 12.268, 14.507], [22.046, 10.986, 14.466], [20.415, 12.848, 14.434], [13.4, 5.349, 14.914], [23.774, 12.607, 14.91], [16.913, 5.696, 14.504], [20.414, 5.113, 14.436], [11.635, 5.311, 16.322], [15.242, 5.467, 16.316], [13.406, 7.23, 16.321], [18.644, 5.474, 16.294], [16.923, 7.262, 16.266], [15.155, 8.98, 16.186], [20.407, 7.102, 16.315], [18.634, 8.979, 16.345], [16.923, 10.696, 16.264], [22.154, 8.979, 16.381], [20.407, 10.855, 16.315], [18.646, 12.483, 16.296], [23.783, 10.728, 16.318], [22.012, 12.646, 16.324], [25.618, 12.492, 16.315], [22.099, 7.181, 17.997], [15.18, 7.181, 17.997], [23.828, 8.978, 17.997], [18.639, 7.181, 17.997], [16.91, 8.978, 17.997], [15.18, 10.776, 17.997], [20.369, 8.978, 17.997], [18.639, 10.776, 17.997], [16.91, 12.573, 17.997], [22.099, 10.776, 17.997], [20.369, 12.573, 17.997], [13.45, 5.383, 17.997], [23.828, 12.573, 17.997], [16.91, 5.383, 17.997], [20.369, 5.383, 17.997], [11.721, 5.383, 19.73], [15.18, 5.383, 19.73], [13.45, 7.181, 19.73], [18.639, 5.383, 19.73], [16.91, 7.181, 19.73], [15.18, 8.978, 19.73], [20.369, 7.181, 19.73], [18.639, 8.978, 19.73], [16.91, 10.776, 19.73], [22.099, 8.978, 19.73], [20.369, 10.776, 19.73], [18.639, 12.573, 19.73], [23.828, 10.776, 19.73], [22.099, 12.573, 19.73], [25.558, 12.573, 19.73]]}, "structure_relaxed_by_DFT": {"cell_angstrom": [[10.378, 0.0, 0.0], [5.189, 8.988, 0.0], [0.0, 0.0, 25.23]], "elements": ["Ta", "Ta", "Ta", "Ta", "N", "N", "N", "N", "N", "N", "N", "N", "N", "N", "N", "N", "Ta", "Ta", "Ta", "Ta", "Ta", "Ta", "Ta", "Ta", "Ta", "Ta", "Ta", "Ta", "N", "N", "N", "N", "N", "N", "N", "N", "N", "N", "N", "N", "Ta", "Ta", "Ta", "Ta", "Ta", "Ta", "Ta", "Ta", "Ta", "Ta", "Ta", "Ta", "N", "N", "N", "N", "N", "N", "N", "N", "N", "N", "N", "N", "Ta", "Ta", "Ta", "Ta", "Ta", "Ta", "Ta", "Ta", "Ni", "Ni", "Ni", "Ni", "Ni", "Ni", "Ni", "Ni", "Ni", "Ni", "Ni", "Ni", "Ni", "Ni", "Ni", "Ni", "Ni", "Ni", "Ni", "Ni", "Ni", "Ni", "Ni", "Ni", "Ni", "Ni", "Ni", "Ni", "Ni", "Ni", "Ni", "Ni", "Ni", "Ni", "Ni", "Ni", "Ni", "Ni", "Ni", "Ni", "Ni", "Ni", "Ni", "Ni", "Ni", "Ni", "Ni", "Ni", "Ni", "Ni", "Ni", "Ni", "Ni", "Ni", "Ni", "Ni", "Ni", "Ni", "Ni", "Ni"], "positions_angstrom": [[10.302, 0.0, 12.543], [12.992, 4.572, 12.571], [5.256, -0.0, 12.579], [7.804, 4.416, 12.57], [1.885, -0.0, 12.645], [4.589, 4.444, 12.596], [7.269, 0.0, 12.613], [9.778, 4.544, 12.596], [6.83, 6.131, 12.656], [4.168, 1.667, 12.603], [11.961, 6.293, 12.633], [9.416, 1.77, 12.61], [14.605, 7.218, 12.609], [12.018, 2.856, 12.655], [9.357, 7.32, 12.602], [6.772, 2.695, 12.634], [5.213, 5.951, 11.336], [2.56, 1.493, 11.352], [10.374, 6.033, 11.324], [7.811, 1.504, 11.318], [7.75, 7.494, 11.352], [5.185, 2.955, 11.324], [13.0, 7.484, 11.317], [10.402, 3.036, 11.336], [-0.009, -0.0, 9.746], [2.598, 4.503, 9.76], [5.197, 0.0, 9.764], [7.787, 4.484, 9.76], [2.017, -0.0, 9.817], [4.632, 4.481, 9.805], [7.236, 0.0, 9.8], [9.821, 4.507, 9.805], [6.776, 6.243, 9.814], [4.162, 1.746, 9.811], [11.953, 6.265, 9.802], [9.373, 1.774, 9.8], [4.184, 7.214, 9.8], [1.587, 2.745, 9.814], [9.351, 7.242, 9.81], [6.764, 2.723, 9.802], [5.189, 5.992, 8.369], [2.594, 1.498, 8.369], [10.378, 5.992, 8.369], [7.784, 1.498, 8.369], [7.784, 7.49, 8.369], [5.189, 2.996, 8.369], [12.972, 7.49, 8.369], [10.378, 2.996, 8.369], [10.378, 0.001, 6.877], [12.972, 4.494, 6.877], [5.189, 0.001, 6.877], [7.783, 4.494, 6.877], [2.028, 0.001, 6.921], [4.623, 4.495, 6.921], [7.217, 0.001, 6.921], [9.812, 4.495, 6.921], [6.769, 6.251, 6.923], [4.174, 1.757, 6.923], [11.958, 6.251, 6.923], [9.364, 1.757, 6.923], [14.552, 7.231, 6.92], [11.958, 2.737, 6.92], [9.363, 7.231, 6.92], [6.768, 2.737, 6.92], [5.19, 5.993, 5.5], [2.595, 1.499, 5.5], [10.378, 5.993, 5.5], [7.784, 1.499, 5.5], [7.781, 7.49, 5.5], [5.187, 2.997, 5.5], [12.97, 7.49, 5.5], [10.376, 2.997, 5.5], [22.031, 7.016, 14.442], [14.999, 7.181, 14.495], [23.553, 8.985, 14.413], [18.823, 7.203, 14.305], [17.045, 8.984, 14.534], [15.0, 10.79, 14.496], [20.37, 8.984, 14.887], [18.823, 10.766, 14.307], [16.869, 12.382, 14.51], [22.032, 10.953, 14.442], [20.331, 12.812, 14.402], [13.357, 5.383, 14.849], [23.735, 12.586, 14.848], [16.869, 5.59, 14.509], [20.331, 5.159, 14.404], [11.587, 5.325, 16.266], [15.181, 5.455, 16.27], [13.371, 7.235, 16.267], [18.601, 5.456, 16.235], [16.884, 7.246, 16.222], [15.098, 8.985, 16.162], [20.329, 7.102, 16.237], [18.578, 8.985, 16.31], [16.884, 10.724, 16.221], [22.106, 8.984, 16.297], [20.329, 10.866, 16.236], [18.601, 12.513, 16.235], [23.749, 10.734, 16.267], [21.965, 12.644, 16.265], [25.558, 12.514, 16.27], [22.048, 7.187, 17.963], [15.129, 7.187, 17.963], [23.777, 8.984, 17.963], [18.588, 7.187, 17.963], [16.859, 8.984, 17.963], [15.129, 10.782, 17.963], [20.318, 8.984, 17.963], [18.588, 10.782, 17.963], [16.859, 12.579, 17.963], [22.048, 10.782, 17.963], [20.318, 12.579, 17.963], [13.399, 5.389, 17.963], [23.777, 12.579, 17.963], [16.859, 5.389, 17.963], [20.318, 5.389, 17.963], [11.67, 5.389, 19.697], [15.129, 5.389, 19.697], [13.399, 7.187, 19.697], [18.588, 5.389, 19.697], [16.859, 7.187, 19.697], [15.129, 8.984, 19.697], [20.318, 7.187, 19.697], [18.588, 8.984, 19.697], [16.859, 10.782, 19.697], [22.048, 8.984, 19.697], [20.318, 10.782, 19.697], [18.588, 12.579, 19.697], [23.777, 10.782, 19.697], [22.048, 12.579, 19.697], [25.507, 12.579, 19.697]]}, "notes_on_the_results": {"warnings": ["Some of the ceramic's atoms have moments in the joined cell, so its bare slab was relaxed with spin too, from those moments. That lowered it by 0.18 J/m², with moments that ended at up to 0.33 μB. The work to part allows for this, though only roughly, since the two cells' moments needn't be arranged alike. The ceramic's surface energy doesn't."]}, "run_times": ["search of a film's placings with PET-MAD (132 atoms): 115 s on 16 vCPUs (AMD EPYC).", "r²SCAN+rVV10 relaxation of a slab (132 atoms): 1,172 s on 60 vCPUs (Intel Xeon).", "r²SCAN+rVV10 relaxation of a slab, 5 runs (60 to 72 atoms): 60 to 1,745 s each on 16 vCPUs (AMD EPYC, Intel Xeon)."]}